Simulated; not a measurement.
{"formula": "Pb2TiF8", "space_group": "C2/m", "property": "band gap", "method": {"name": "HSE06, without phonons or spin–orbit coupling, but for the values that name the coupling", "program": "dft", "known_error": "We have no test on such crystals, and in our tests on other compounds of early transition metals HSE06 was usually wider than the measured gap, mostly an edge of absorption, by 0.4 to 1.0 eV."}, "notes": ["The change that spin–orbit coupling makes to the gap is from HSE06 made self-consistent with it.", "In our tests on five halides of Tl or Pb, HSE06's gap with the coupling was 0.4 to 1.0 eV narrower than the measured one.", "Coordinates of k are in the reciprocal axes of the conventional cell."], "values": {"band_gap_eV": 4.65, "gap_type": "direct", "valence_top_at": "zone-boundary point k = (1, 0, −0.5)", "conduction_bottom_at": "zone-boundary point k = (1, 0, −0.5)", "least_direct_gap_eV": 4.65, "band_gap_with_spin_orbit_eV": 4.62, "least_direct_gap_with_spin_orbit_eV": 4.62}, "structure": {"cell": {"a": 10.327, "b": 7.559, "c": 4.768, "beta": 109.07}, "sites": [["Pb", "4i", 0.3416, 0, 0.6532], ["Ti", "2a", 0, 0, 0], ["F", "4i", 0.1171, 0, 0.7805], ["F", "4i", 0.417, 0, 0.1854], ["F", "8j", 0.1119, 0.176, 0.2459]], "relaxed_in": "r²SCAN", "starting_structure": "a calculated one from the Alexandria database"}, "ground_state": {"method": "r²SCAN", "program": "dft", "energy_above_hull_meV_per_atom": 0, "band_gap_eV": 3.51, "band_gap_with_spin_orbit_eV": 3.5, "magnetic_order": "none"}, "run_times": {"this_property": ["HSE06 single point with band energies (11 atoms, 36 k-points, bands at 5 k-points): 13 s on 16 vCPUs (Intel Xeon).", "HSE06 single point (11 atoms, 30 k-points): 9 s on 16 vCPUs (Intel Xeon).", "HSE06+SOC single point (11 atoms, 30 k-points): 83 s on 16 vCPUs (Intel Xeon).", "Together these used 28 vCPU-minutes."]}}